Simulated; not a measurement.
{"formula": "Y2RhPt5", "space_group": "Pbam", "property": "plasma frequency and Fermi velocity", "method": {"name": "r²SCAN", "program": "The DFT code and BoltzTraP2 26.3.1", "known_error": "In our tests on 28 metals, its plasma frequencies missed the measured ones by 13% in the median and were mostly too high, most of all in the magnets Fe and FeSn, at 1.7 and 2.6 times the measured."}, "notes": ["BoltzTraP2 interpolated the bands from 6463 irreducible k-points. The sums over the Fermi surface are at 300 K, without spin–orbit coupling. The plasma frequency is Drude's, unscreened. All electrons are taken to have one mean free path λ, which isn't calculated. Correlations that make electrons heavier are left out."], "values": {"plasma_frequency_eV": 4.49, "rms_fermi_velocity_1e5_m_per_s": 3.75, "resistivity_times_mean_free_path_1e-16_ohm_m2": 10.4, "lowest_plasma_frequency_eV": 4.04, "highest_plasma_frequency_eV": 4.8, "resistivity_times_mean_free_path_along_best_axis_1e-16_ohm_m2": 9.17, "resistivity_times_mean_free_path_along_worst_axis_1e-16_ohm_m2": 12.3}, "structure": {"cell": {"a": 5.78, "b": 11.572, "c": 4.069}, "sites": [["Y", "4g", 0.2449, 0.1237, 0], ["Rh", "2b", 0, 0, 0.5], ["Pt", "2d", 0, 0.5, 0.5], ["Pt", "4g", 0.2484, 0.376, 0], ["Pt", "4h", 0.0034, 0.7506, 0.5]], "relaxed_in": "r²SCAN", "starting_structure": "a calculated one from the Alexandria database"}, "ground_state": {"method": "r²SCAN", "program": "dft", "energy_above_hull_meV_per_atom": 18, "magnetic_order": "none"}, "notes_on_the_results": {"notes": ["The plasma frequency is 4.80 eV along a, 4.60 along b and 4.04 along c, with a root mean square of 4.49. On their own k-mesh, these sums have 0.93 states per eV and atom at the Fermi level.", "The resistivity times λ is 9.17 × 10⁻¹⁶ Ω m² along a, 10.1 along b and 12.3 along c, with a harmonic mean of 10.4."]}, "run_times": {"this_property": ["r²SCAN single point with band energies, 24 runs (16 atoms, 180 k-points): from 13 s (bands at 60 k-points) to 88 s (bands at 646 k-points) on 16 vCPUs, summing to 17 min.", "BoltzTraP2, band interpolation and Boltzmann transport, 5 runs (16 atoms): from 4 s (10 bands, 138 irreducible k-points) to 42 s (10 bands, 2,376 irreducible k-points) on 4 vCPUs (AMD EPYC), summing to 66 s.", "BoltzTraP2, band interpolation and Boltzmann transport (16 atoms, 10 bands, 6,463 irreducible k-points): 2.3 min on 32 vCPUs (AMD EPYC).", "Together these used 5.7 vCPU-hours."]}}